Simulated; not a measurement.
{"formula": "MgGa2SnAs4", "space_group": "I-42m", "property": "point defect", "of": {"defect": "Mg on Ga's site"}, "method": {"name": "HSE06 supercell at one k-point, with the atoms held where r²SCAN+rVV10 left them after a search in PBEsol, and corrected for its size", "program": "VASP 6.6.1, with our DFT code for the band gap and the permittivities, and pydefect 0.10.1 for the correction", "known_error": "This sort of defect wasn't checked systematically, but donors' levels deeper than 0.1 eV were 0.3 eV from measured ones on average, and anion vacancies' 0.5 eV."}, "notes": ["Charges from +1 to −1 were calculated, in a supercell of 48 atoms whose images lie 10.9 Å apart. There, at one mean-value k-point, away from Γ, VASP relaxed eight defect structures with PBEsol, and then, with r²SCAN+rVV10, the best at each charge that the defect held. A relaxation stops, often at its first step in the second functional, once it is predicted to gain under 4 meV more in the first or 8 meV in the second, and that gain is counted. One that runs out of steps may have up to 50 meV left. The size correction (after Kumagai and Oba) uses a static permittivity of 13.2 to 13.4 by axis.", "Only the nearest neighbours are listed, so longer bonds may be left out.", "A shallow level's depth isn't the hybrid's own, since the model takes its mass and permittivity from the study in r²SCAN.", "The remaining notes are on the crystal's structure and ground state.", "With spin–orbit coupling a gap in r²SCAN+rVV10 is usually too narrow, so it needn't be nearer the real one than the gap without."], "caution": "The crystal's structure or ground state is in some doubt; see the notes after the results.", "structure": {"cell": {"a": 5.819, "c": 11.735}, "sites": [["Mg", "2a", 0, 0, 0], ["Ga", "4d", 0, 0.5, 0.25], ["Sn", "2b", 0, 0, 0.5], ["As", "8i", 0.2471, 0.2471, 0.1333]], "relaxed_in": "r²SCAN+rVV10", "starting_structure": "a calculated one from the Alexandria database"}, "values": {"host_band_gap_eV": 1.17, "stable_charges": [0, -1], "transition_levels": [{"charges": "0/-1", "above_valence_band_eV": 0.03, "below_conduction_band_eV": 1.14, "kind": "shallow acceptor"}]}, "ground_state": {"method": "r²SCAN+rVV10", "program": "our DFT code", "energy_above_hull_meV_per_atom": 24, "magnetic_order": "none"}, "notes_on_the_results": {"notes": ["VASP then ran HSE06 on two of the defect's structures and on the perfect cell, with the atoms held. Those are the states that were stable in r²SCAN or might become so, and the hybrid hasn't tested any other charge. The valence-band top is the perfect cell's highest level, moved by r²SCAN's step from its k-point to the true top, and the gap of 1.2 eV is HSE06's by our DFT code. These values leave out spin–orbit coupling, which narrows the ground state's gap by 0.10 eV.", "As the Fermi level rises through the gap, the defect's charge goes from 0 to −1. (0/−1) is shallow: no deeper state of its hole was found, and a hydrogen-like model with a calculated band mass of 0.36 free-electron masses binds it by roughly 0.028 eV. No positive state was found to be stable in the gap.", "Counting from the valence-band top, the study from r²SCAN+rVV10's energies, in the same gap, has (0/−1) shallow, about 0.028 eV from the valence-band top by a hydrogen-like model.", "At a charge of −1, it has 4 As at 2.56 Å, where Ga had 4 As at 2.47 Å.", "The remaining notes are on the crystal's structure and ground state.", "At its size, the gap in r²SCAN+rVV10 is typically 20 to 40% too narrow, by our tests, and can be under half the real one."]}, "run_times": {"this_property": ["Our DFT code, r²SCAN single point, 2 runs (8 atoms): 5 s (75 k-points) and 13 s (200 k-points) on 4 vCPUs (Intel Xeon).", "Our DFT code, r²SCAN single point with band energies, 3 runs (8 atoms): from 6 s (5×5×5 k-mesh, bands at 4 k-points) to 12 s (147 k-points, bands at 70 k-points) on 4 vCPUs, summing to 28 s.", "Our DFT code, HSE06 single point with band energies (8 atoms, 75 k-points, bands at 1 k-point): 58 s on 16 vCPUs (Intel Xeon).", "Our DFT code, r²SCAN DFPT Γ-point phonons, permittivity and Born charges with their ground state (8 atoms, 147 k-points, further k-points of its own for the field's response): 62 s on 16 vCPUs (AMD EPYC).", "pydefect, finite-size charge corrections, 9 runs: 2 to 3 s each on 4 vCPUs (Intel Xeon), summing to 19 s.", "Its runs, timed or not, include those on the perfect crystal, and the semilocal search for the defect's structures."]}}